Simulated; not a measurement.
{"formula": "Li2FeTeO6", "space_group": "P1", "property": "band gap", "method": {"name": "HSE06, without phonons or spin–orbit coupling, but for the values that name the coupling", "program": "dft", "known_error": "In our tests on 44 magnetic insulators of 3d metals, HSE06 missed the measured gap, mostly an edge of absorption, by 0.7 eV on average, and was usually too wide."}, "notes": ["Whether the gap is direct is judged in the zone of the magnetic cell, which is twice as large as the crystal's primitive cell and folds its bands.", "HSE06 can hold up moments and open a false gap in a compound that is really a metal, as many with one d electron or a mixed valence are.", "That is with the moments along c, and is only an estimate, since a magnet's band edges may be other states in the two methods.", "The remaining notes are on the crystal's structure and ground state.", "r²SCAN+U can choose the wrong magnetic order, or give one to a crystal that really has none."], "caution": "The crystal's structure or ground state is in some doubt; see the notes after the results.", "values": {"band_gap_eV": 1.47, "gap_type": "indirect", "least_direct_gap_eV": 1.57, "band_gap_with_spin_orbit_eV": 1.46, "sizes_of_the_largest_moments_within_atomic_spheres_μB": {"Fe": 3.4, "O": 0.13}}, "structure": {"cell": {"a": 4.966, "b": 5.015, "c": 5.236, "alpha": 61.95, "beta": 89.9, "gamma": 61.78}, "sites": [["Li", "1a", 0, 0, 0], ["Li", "1a", 0.4838, 0.0253, 0.4794], ["Fe", "1a", 0.2121, 0.5739, 0.6306], ["Te", "1a", 0.7079, 0.5818, 0.1243], ["O", "1a", 0.0843, 0.4797, 0.3508], ["O", "1a", 0.3275, 0.7319, 0.8443], ["O", "1a", 0.4377, 0.7335, 0.3527], ["O", "1a", 0.5942, 0.0636, 0.8574], ["O", "1a", 0.8142, 0.1076, 0.3359], ["O", "1a", 0.9474, 0.4681, 0.8526]], "relaxed_in": "r²SCAN+U (U = 2.5 eV on Fe)", "starting_structure": "a calculated one from the Alexandria database"}, "ground_state": {"method": "r²SCAN+U", "program": "dft", "energy_above_hull_meV_per_atom": 102, "band_gap_eV": 0.52, "band_gap_with_spin_orbit_eV": 0.52, "magnetic_order": "antiferromagnetic", "kind_of_order_is_decided_in_this_method": false}, "notes_on_the_results": {"notes": ["The gap with spin–orbit coupling is HSE06's, less the 0.01 eV that the coupling takes from the gap in r²SCAN+U on this structure.", "The remaining notes are on the crystal's structure and ground state.", "The crystal's relaxation began in space group R3 with 10 atoms in the primitive cell, and didn't keep that symmetry.", "The magnetic order is undecided, since the states that were compared may fill their orbitals differently.", "Against the structure on which the magnetic orders were first compared, the lowest one's relaxation strains the crystal by up to 3.0% and shifts atoms by up to 0.06 Å."]}, "run_times": {"this_property": ["HSE06 single point with band energies (20 atoms, 40 k-points, bands at 6 k-points, spin-polarised): 2.2 min on 16 vCPUs (Intel Xeon)."]}}